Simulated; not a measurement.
{"material": "amorphous Ge₁₉Ga₁₁Te₅₈Se₁₂", "nominal_atomic_percent": {"Ga": 11.0, "Ge": 19.0, "Se": 12.0, "Te": 58.0}, "how_its_cells_were_made": "A learned potential (a NEP) cooled 6 melts of about 100 atoms (starting temperature 1200 K) at 0.7 K/ps, under 0.3 GPa, and another, PET-MAD, annealed them. VASP, in r²SCAN+rVV10 without spin, then relaxed each glass's atoms and volume at 0 K. The melts were cooled under a load, which was chosen to bring six trial glasses near their measured densities. So fast a quench leaves more disorder than a real glass has, and the composition may really crystallise or unmix.", "cell": "Number 6 of 6. One cell's values scatter about the glass's.", "atoms_in_the_cell": {"Ga": 12, "Ge": 19, "Se": 12, "Te": 59}, "structure": {"method": "A learned potential's quench, last relaxed in r²SCAN+rVV10 by our DFT code.", "cubic_cell_side_angstrom": 15.025, "positions_angstrom": {"Ga": [[1.65, 8.03, 4.9], [0.59, 13.21, 11.16], [13.58, 7.03, 4.54], [12.18, 14.14, 2.1], [1.58, 8.74, 10.3], [14.37, 12.5, 14.37], [4.55, 12.92, 4.04], [13.98, 0.69, 14.41], [1.06, 4.38, 13.3], [15.02, 9.27, 1.46], [8.07, 13.91, 11.35], [4.88, 8.13, 6.35]], "Ge": [[5.21, 14.07, 13.74], [3.94, 12.74, 8.02], [9.83, 11.15, 8.78], [1.29, 0.3, 7.8], [4.84, 8.47, 10.19], [10.49, 12.88, 5.39], [6.44, 6.28, 0.39], [6.8, 5.55, 4.58], [10.43, 0.58, 13.9], [4.64, 1.32, 5.88], [10.73, 1.91, 5.08], [7.61, 3.68, 7.48], [13.05, 10.13, 10.6], [4.11, 8.36, 2.5], [8.22, 11.88, 3.29], [14.78, 6.93, 0.65], [7.36, 13.29, 6.91], [10.57, 5.32, 5.35], [1.0, 3.5, 2.91]], "Se": [[11.28, 7.49, 4.78], [14.53, 14.11, 1.17], [4.4, 0.28, 3.78], [3.38, 10.35, 10.37], [2.91, 9.45, 6.32], [5.38, 11.91, 6.08], [12.38, 12.57, 3.95], [12.15, 2.17, 14.15], [2.75, 6.6, 3.34], [10.75, 13.65, 0.2], [5.06, 8.21, 0.35], [13.72, 14.05, 12.57]], "Te": [[12.31, 3.76, 6.37], [2.71, 14.37, 14.34], [2.05, 12.17, 3.67], [1.75, 11.91, 13.23], [2.35, 14.8, 10.14], [1.65, 13.11, 6.48], [14.39, 11.9, 9.2], [6.19, 8.52, 4.08], [14.01, 5.07, 11.92], [10.75, 10.99, 11.37], [6.86, 2.61, 5.16], [2.64, 3.06, 11.68], [8.9, 9.27, 0.04], [6.19, 5.65, 12.87], [5.94, 11.85, 2.07], [8.2, 12.25, 13.42], [5.41, 4.51, 8.6], [4.43, 5.49, 6.17], [13.9, 5.24, 2.58], [0.19, 9.08, 7.9], [8.73, 4.06, 10.95], [6.79, 14.97, 0.71], [13.75, 0.63, 7.99], [0.54, 4.04, 9.58], [1.97, 6.5, 14.47], [10.18, 10.7, 1.97], [13.61, 2.26, 10.27], [14.86, 9.1, 12.22], [0.24, 6.43, 6.53], [9.57, 3.85, 3.47], [10.95, 7.44, 12.51], [8.85, 10.79, 5.65], [5.57, 11.55, 13.21], [6.81, 8.2, 11.96], [3.05, 6.59, 10.2], [6.03, 4.25, 1.96], [8.59, 6.07, 6.91], [2.53, 10.32, 1.45], [10.41, 0.01, 11.32], [2.34, 2.41, 6.6], [13.1, 10.42, 0.08], [6.51, 8.72, 8.23], [8.82, 14.36, 4.0], [0.67, 2.59, 0.21], [12.58, 8.46, 8.66], [4.69, 2.69, 13.67], [14.57, 9.42, 4.04], [12.54, 5.96, 14.4], [5.9, 0.39, 11.62], [8.86, 6.73, 1.19], [3.57, 3.19, 1.15], [12.41, 1.63, 2.92], [5.42, 0.11, 8.01], [9.14, 2.17, 9.0], [10.73, 5.97, 10.24], [8.3, 1.94, 14.59], [10.9, 13.5, 7.86], [14.88, 1.48, 4.22], [7.38, 12.13, 9.5]]}}, "density": {"method": "The volume that VASP's r²SCAN+rVV10 gave after the learned potential's quench.", "known_error": "It was about 4% under the measured density in 32 chalcogenide glasses and films.", "g_per_cm3": 5.24}, "thermal_conductivity": {"method": "Calculated by the harmonic theory of Allen and Feldman, in r²SCAN+rVV10 without spin, by our plane-wave PAW DFT code. That relaxed the cell's atoms again at its volume, to 0.003 eV/Å, and found its force constants by perturbation theory, at 420 eV and Γ. They were interpolated to 4×4×4 wavevectors. The long-ranged forces of the Born charges are left out in this cell, where the filled and empty levels at that k-point, which may be a defect's, lie within 0.5 eV, and the levels there are smeared by 0.05 eV. A mode's diffusivity sums its couplings to the others by the heat flux, and we gave that sum's delta function a Gaussian's standard deviation of 0.3 meV, which is four spacings of the lower half of the modes. The modes have Bose–Einstein statistics, and the structure is frozen at every temperature. Anharmonicity, the long free paths of sound waves, any electrons' heat and a film's interfaces are left out.", "known_error": "It usually reads low, and it failed its check on changes. For about 35 chalcogenide glasses and films at room temperature, it gave a median of about 0.75 of the measured value, and 0.6 to 1.15 for eight in ten. Most bulk selenides read about 0.7, as did Ge₂Sb₂Te₅, the best-measured film, while one laboratory's films and two Te-rich glasses mostly read high. It followed the changes among bulk Ge–Ga–Se glasses, but among like tellurides it did worse than assuming none. Other temperatures are unchecked, and many such glasses soften or crystallise below 600 K.", "at_300_k_w_per_m_k": 0.13, "along_x_y_and_z_at_300_k_w_per_m_k": [0.142, 0.117, 0.132], "by_temperature_w_per_m_k": {"100 K": 0.123, "150 K": 0.127, "200 K": 0.129, "250 K": 0.13, "300 K": 0.13, "400 K": 0.131, "500 K": 0.131, "600 K": 0.131}}, "run_times": ["r²SCAN+rVV10 relaxation, perturbation theory and Allen–Feldman sums in our DFT code (102 atoms): 4,258 s on 16 vCPUs (AMD EPYC)."]}